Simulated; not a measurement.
{"formula": "C14H20O8", "space_group": "C2", "property": "band gap", "method": {"name": "HSE06, without phonons or spin–orbit coupling, but for the values that name the coupling", "program": "dft", "known_error": "In our tests on crystals of molecules or rare-gas atoms, HSE06's gap was 2 to 4.6 eV narrower than our G₀W₀'s and 3.8 narrower than one measured band gap, though 0.3 above one edge of absorption."}, "notes": ["HSE06's band edges were sought on its k-mesh, at points where the ground state's bands lie at or near their edges, and where its own levels pointed to a narrower gap. So a place that symmetry doesn't fix is usually taken from those bands, and is only rough.", "Coordinates of k are in the reciprocal axes of the conventional cell."], "values": {"band_gap_eV": 6.36, "gap_type": "indirect", "valence_top_at": "zone-boundary point k = (0.5, 0.5, 0)", "conduction_bottom_at": "near k = (0.21, 0, −0.3)", "least_direct_gap_eV": 6.42, "least_direct_gap_at": "near k = (0, 0.29, 0)", "band_gap_with_spin_orbit_eV": 6.36}, "structure": {"cell": {"a": 16.671, "b": 5.097, "c": 8.366, "beta": 93.39}, "sites": [["C", "4c", -0.0019, -0.0206, 0.255], ["C", "4c", 0.087, 0, 0.691], ["C", "4c", 0.1154, 0.2828, 0.6599], ["C", "4c", 0.118, 0.0389, 0.423], ["C", "4c", 0.1511, 0.5146, 0.0741], ["C", "4c", 0.1599, 0.4039, 0.802], ["C", "4c", 0.1636, 0.2557, 0.5118], ["H", "4c", -0.0023, 0.0292, 0.1276], ["H", "4c", 0.0183, 0.7764, 0.2716], ["H", "4c", 0.0623, 0.4032, 0.6307], ["H", "4c", 0.1083, 0.4795, 0.1647], ["H", "4c", 0.1273, 0.9038, 0.7816], ["H", "4c", 0.1527, 0.9269, 0.3397], ["H", "4c", 0.1647, 0.4365, 0.443], ["H", "4c", 0.1619, 0.7236, 0.0576], ["H", "4c", 0.2077, 0.4153, 0.1064], ["H", "4c", 0.2251, 0.1928, 0.5429], ["O", "4c", 0.0505, 0.1555, 0.3413], ["O", "4c", 0.0951, 0.8628, 0.5426], ["O", "4c", 0.1145, 0.4023, 0.9292], ["O", "4c", 0.2272, 0.495, 0.8051]], "relaxed_in": "r²SCAN+rVV10", "starting_structure": "a measured one from the Crystallography Open Database"}, "ground_state": {"method": "r²SCAN+rVV10", "program": "dft", "energy_above_hull_meV_per_atom": 222, "band_gap_eV": 5.02, "magnetic_order": "none"}, "notes_on_the_results": {"notes": ["Spin–orbit coupling doesn't change the gap in r²SCAN on this structure, and so is taken not to change HSE06's.", "The remaining notes are on the crystal's structure and ground state.", "Its volume ends 6% smaller than in the measured structure from which it began. The calculation leaves out thermal and zero-point expansion."]}, "run_times": {"this_property": ["HSE06 single point with band energies (42 atoms, 16 k-points, bands at 7 k-points): 34 s on 16 vCPUs (Intel Xeon).", "r²SCAN single point (42 atoms, 24 k-points): 28 s on 4 vCPUs (Intel Xeon).", "r²SCAN single point (42 atoms, 128 k-points): 12 s on 16 vCPUs (AMD EPYC).", "r²SCAN single point with band energies, 3 runs (42 atoms, 24 k-points): from 8 s (bands at 26 k-points) to 15 s (bands at 50 k-points) on 16 vCPUs (AMD EPYC), summing to 34 s.", "r²SCAN+SOC single point with band energies (42 atoms, 24 k-points, with a search for the band edges over many further k-points): 48 s on 16 vCPUs (AMD EPYC).", "Together these used 36 vCPU-minutes.", "Of these, the runs added for a study of the band edges with spin–orbit coupling (methods run: r²SCAN, r²SCAN+SOC) used 27 vCPU-minutes.", "A calculation may also rest on runs that weren't added for it."]}}